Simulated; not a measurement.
{"formula": "Nb3Ge", "space_group": "Pm-3n", "property": "sound speeds, the Debye temperature, and rough estimates of the thermal conductivity", "method": {"name": "Christoffel's equation for sound, starting from the crystal as relaxed in BEEF-vdW", "program": "VASP 6.6.1", "run_in": "BEEF-vdW", "by_quantity": ["Debye temperature, longitudinal speed of sound, transverse speed of sound: BEEF-vdW, from the elastic constants"], "in_general": "The elastic constants, from strained cells in the ground state's own method, give the speeds and the Debye temperature. Cahill's model gives the conductivity of a glass, and Slack's formula a rough one for the crystal, with no scattering calculated and the anharmonicity guessed from Poisson's ratio. In our test on 51 measured crystals, with r²SCAN's elastic constants, Slack's was typically off by a factor of 2.6, either way. The ground state's own program gives the stresses. Our own scripts fit the elastic constants to them, and apply the published formulas."}, "structure": {"cell": {"a": 5.167}, "sites": [["Nb", "6c", 0.25, 0, 0.5], ["Ge", "2a", 0, 0, 0]], "relaxed_in": "BEEF-vdW", "starting_structure": "a calculated one from the Materials Project"}, "values": {"longitudinal_sound_speed_of_a_polycrystal_in_km/s": 5.47, "shear_sound_speed_of_a_polycrystal_in_km/s": 2.65, "Debye_mean_of_the_sound_speeds_in_km/s": 2.97, "highest_sound_speed_in_any_direction_in_km/s": 5.5, "lowest_sound_speed_in_any_direction_in_km/s": 2.61, "acoustic_impedance_of_a_polycrystal_in_MRayl": 46.2, "Debye_temperature_from_the_elastic_constants_in_K": 343, "least_lattice_thermal_conductivity_at_300_K_by_Cahill's_model_in_W/(m_K)": 0.81, "lattice_thermal_conductivity_at_300_K_by_Slack's_formula_in_W/(m_K)": null}, "notes_on_the_results": {"notes": ["Sound, from the elastic constants by VASP's BEEF-vdW: in a polycrystal 5.47 km/s lengthwise and 2.65 in shear, from a bulk modulus of 174 GPa, a shear modulus of 59.2 GPa and a density of 8.46 g/cm³. Its acoustic impedance is 46.2 MRayl.", "The three waves' speeds in km/s are 5.50, 2.61 and 2.61 along a. Over all directions they range from 2.61 to 5.50.", "Debye temperature: 343 K, from a mean speed of 2.97 km/s, which is over the single crystal's directions and weights the slowest waves most.", "Cahill's model gives 0.81 W/(m K) at 300 K for the conductivity that its lattice would have as a glass, which is roughly the least that it could have.", "In BEEF-vdW it is a metal, whose electrons carry and scatter heat, so Slack's estimate is left out."]}, "run_times": {"this_calculation": ["The learned potential PET-OMat, finite-difference Hessian to precondition DFT's relaxation, 2 runs (8 atoms): 9 s each on 4 vCPUs (AMD EPYC).", "VASP, BEEF-vdW relaxation in a fixed cell for the elastic constants, 2 runs (8 atoms, 13×13×13 k-mesh, 6 steps): 36 to 47 min each on 16 vCPUs.", "Together these used 22 vCPU-hours."]}}